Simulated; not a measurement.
{"formula": "BaSrSiS4", "space_group": "P2_1/m", "property": "band gap", "method": {"name": "HSE06, without phonons or spin–orbit coupling, but for the values that name the coupling", "program": "dft", "known_error": "In our tests on 150 semiconductors to which it gave 1 to 4 eV, HSE06 missed the measured gap by 0.3 eV on average, and was up to about 1 eV too narrow in ionic ones."}, "notes": ["Coordinates of k are in the reciprocal axes of the conventional cell."], "values": {"band_gap_eV": 3.96, "gap_type": "indirect", "valence_top_at": "Γ", "conduction_bottom_at": "zone-boundary point k = (0.5, 0, 0)", "least_direct_gap_eV": 4.02, "least_direct_gap_at": "zone-boundary point k = (0.5, 0, 0)", "band_gap_with_spin_orbit_eV": 3.95}, "structure": {"cell": {"a": 6.552, "b": 6.684, "c": 8.597, "beta": 108.87}, "sites": [["Ba", "2e", 0.2116, 0.25, 0.4226], ["Sr", "2e", 0.283, 0.25, 0.9544], ["Si", "2e", 0.7088, 0.25, 0.7994], ["S", "2e", 0.8799, 0.25, 0.0546], ["S", "2e", 0.908, 0.25, 0.6467], ["S", "4f", 0.5006, 0.4998, 0.2562]], "relaxed_in": "r²SCAN+rVV10", "starting_structure": "a calculated one from the Alexandria database"}, "ground_state": {"method": "r²SCAN+rVV10", "program": "dft", "energy_above_hull_meV_per_atom": 0, "band_gap_eV": 3.34, "magnetic_order": "none"}, "notes_on_the_results": {"notes": ["The gap with spin–orbit coupling is HSE06's, less the 0.01 eV that the coupling takes from the gap in r²SCAN on this structure."]}, "run_times": {"this_property": ["HSE06 single point with band energies (14 atoms, 20 k-points, bands at 6 k-points): 21 s on 16 vCPUs (AMD EPYC).", "r²SCAN single point (14 atoms, 24 k-points): 6 s on 4 vCPUs (AMD EPYC).", "r²SCAN single point (14 atoms, 120 k-points): 9 s on 16 vCPUs (AMD EPYC).", "r²SCAN single point with band energies (14 atoms, 24 k-points, bands at 87 k-points): 12 s on 16 vCPUs (AMD EPYC).", "r²SCAN single point with band energies (14 atoms, 24 k-points, bands at 23 k-points): 15 s on 4 vCPUs (AMD EPYC).", "r²SCAN+SOC single point with band energies (14 atoms, 24 k-points, with a search for the band edges over many further k-points): 19 s on 16 vCPUs (AMD EPYC).", "Together these used 18 vCPU-minutes.", "Of these, the runs added for a study of the band edges with spin–orbit coupling (methods run: r²SCAN, r²SCAN+SOC) used 12 vCPU-minutes.", "A calculation may also rest on runs that weren't added for it."]}}